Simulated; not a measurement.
{"formula": "SiC", "crystal": "3C-SiC", "space_group": "F-43m", "property": "how much a point defect lowers the lattice thermal conductivity", "of": {"defect": "Cl on C's site", "site": "4c (0.25, 0.25, 0.25)", "charge": 1, "unpaired_electrons": 0, "guest's_distance_from_that_site_in_r²SCAN_Å": 0.0, "masses_amu": {"Cl": 35.4, "C": 12.0}, "1e20_per_cm3_as_percent_of_the_atoms": 0.1}, "series": ["Defects on C's site in 3C-SiC, at a charge of +1, as scatterers of heat", "Cl on C's site in 3C-SiC, at each charge, as a scatterer of heat", "Cl on C's site in different crystals, at a charge of +1, as a scatterer of heat"], "method": {"programs": "VASP 6.6.1 for the forces, phono3py 4.13 for three-phonon scattering and the Boltzmann equation, FourPhonon 1.3 for four-phonon scattering, and our own scripts for the sum over the three lowest branches, isotope scattering (by Tamura's formula), relaxations, force constants and T-matrix", "steps": ["The defect's spin and starting structure were taken from a separate search of ours in VASP, among several structures. By that search's energies in r²SCAN, set against HSE06's band edges, this is its stable charge for Fermi levels from 1.79 to 2.19 eV above the valence-band top, in a gap of 2.23 eV.", "It was relaxed in r²SCAN in supercells of 64 and 216 sites, and from r²SCAN's structure in HSE06 and in PBEsol in 64, each at that method's own lattice constants, in a uniform background charge. Since one k-point can distort a defect in the small supercell, r²SCAN relaxed it there with 4 symmetric ones, and the force that one alone then leaves was taken out of the other two methods' relaxations. Its distances and stretching constants are given for the large supercell in r²SCAN, and for the small one in the other two.", "In each of those, force constants were calculated for the guest and its first neighbours, and for any far-moved or spin-bearing atoms and their neighbours, by moves of ±0.02 Å, with symmetry used for equivalent atoms. HSE06 and PBEsol take the change from the small supercell to the large one from r²SCAN. Further out, to about 8 Å, the change in the force constants comes from the defect's strain and the pure crystal's third-order constants.", "Each phonon's rate of scattering is the T-matrix's, which holds to all orders for one defect in an endless crystal (after Mingo and others, 2010). It's averaged over the defect's orientations, multiplied by the concentration, and added to the phonon's other rates. A rate that is given for a frequency is a weighted mean over the phonons within about 12% of it, each scaled to it as the fourth power (or within about 20% and as the square, for the pure crystal's). So near a sharp resonance it can be far from the rate at that very frequency. Mass and bonds interfere, so their separate parts don't add up to the whole. A resonance here is a frequency at which one scattering channel's phase shift rises through an odd multiple of π/2, where that channel scatters as strongly as it can. It may be sharp or very broad, and is counted only if the shift goes on by at least 0.1π before it falls back. The shifts are found with the crystal's spectrum smoothed over about 0.2% of its highest frequency, so a resonance that needs a sharper feature of that spectrum, such as a flat band's edge, isn't counted. In 200 tests on coarser grids of frequencies and wavevectors, 96% gave the same result within 3%. In the others the lowest resonance moved by up to 60%, or was found on only one grid.", "The pure crystal was relaxed in each method, at 0 K and with no thermal expansion. HSE06's was relaxed in r²SCAN with the hybrid's change in the forces and stress added, as found in a supercell of 64 atoms.", "Its harmonic force constants come from moving each atom by ±0.02 Å, in r²SCAN in a supercell of 216 atoms. HSE06's and PBEsol's are those, plus the method's own difference from r²SCAN in 64 atoms. Each supercell has one k-point, away from Γ, and a cutoff of 420 eV. The dipoles' long-range part has VASP's Born charges in PBEsol, and the electronic permittivity in r²SCAN from our DFT code. It's multiplied by 1.02 in HSE06 and 0.92 in PBEsol, as fitted to their distant force constants.", "Its third- and fourth-order constants were fitted to the forces in small, randomly shaken supercells, in r²SCAN and in PBEsol. HSE06 has no fit of its own. It takes r²SCAN's, with the third order multiplied by 1.02, the ratio of the two methods' cubic forces in one shaken supercell.", "The conductivity is the lattice's alone, with three-phonon, four-phonon and natural isotope scattering, and is a mean over directions unless one is named. Relaxation times were summed over a mesh of 29,791 wavevectors, except in the three lowest branches, which our own script summed over 6,000 distinct ones that crowd towards Γ. There the three- and four-phonon rates are interpolated, with the three-phonon ones near Γ calculated on meshes two and four times as fine. For longer waves than were calculated, both are taken to fall as the square of the frequency. What the full solution of the Boltzmann equation adds to the relaxation times' result was taken from a mesh of 9,261 wavevectors, and the tunnelling between branches was added."], "known_error": "This method missed our pass mark against measurements at 300 K. For 11 impurities that give few free carriers, r²SCAN's added thermal resistivity is typically off by a factor of 1.6, either way, where the mark was 1.5. The worst three are off by 2.5 to 3, and the conductivity itself typically by 22%. Of 21 pairs of their samples that differ clearly, 15 are in the right order. A twelfth impurity gave no result. It's much worse for dopants that give free carriers. For five in Si, 3C-SiC and GaN, the measured added resistivity is typically four times r²SCAN's, and can be far more, probably because the carriers' own scattering is left out. So these values aren't those of a crystal with that many free carriers. The change in the force constants is cut off beyond the nearest atoms, in every method alike. Against r²SCAN's own forces for a frozen sound wave, on ten dopants, that put the bonds' part of the scattering off by about 10% in the middle of the acoustic band, and by a typical factor of 1.5 (2.7 at worst) at the lowest frequencies tested, either way. Against published calculations of 12 defects, r²SCAN's added resistivity is within 40% for nine. For three shallow dopants it's about two to four times smaller than theirs, which we haven't explained."}, "results": {"r²SCAN": {"mean_conductivity_at_300_K_without_free_carriers_W_per_m_K": {"pure": 477, "1e17 per cm³": 475, "1e18 per cm³": 459, "1e19 per cm³": 374, "1e20 per cm³": 211, "1e21 per cm³": 85.0}, "defects_per_cm3_that_lower_it_by": {"a tenth": 3.2e+18, "half": 6.7e+19}, "with_1e20_defects_per_cm3": {"fall_at_300_K_percent": 56, "added_thermal_resistivity_at_300_K_m_K_per_kW": 2.7, "conductivity_at_300_K_with_part_of_the_scattering_W_per_m_K": {"the change of mass alone": 342, "the change of the bonds alone": 229}, "other_conductivities_W_per_m_K": {"at 200 K": {"pure": 921, "with_defects": 319}, "at 400 K": {"pure": 317, "with_defects": 162}, "at 600 K": {"pure": 190, "with_defects": 114}, "with boundaries that limit free paths to 20 nm, at 300 K": {"pure": 37.9, "with_defects": 29.0}, "with boundaries that limit free paths to 100 nm, at 300 K": {"pure": 115, "with_defects": 61.2}, "with boundaries that limit free paths to 1000 nm, at 300 K": {"pure": 282, "with_defects": 104}}, "below_which_half_of_the_heat_is_carried_by_relaxation_times_at_300_K": {"frequency_THz": {"pure": 5.7}, "free_path_nm": {"pure": 470}}, "mean_scattering_rates_of_phonons_at_300_K_per_ns": {"2 THz": {"by_their_mass_alone": 0.048, "in_the_pure_crystal": 1.9}, "4 THz": {"by_their_mass_alone": 1.0, "in_the_pure_crystal": 8.1}, "6 THz": {"by_their_mass_alone": 8.7, "in_the_pure_crystal": 25}, "8 THz": {"by_their_mass_alone": 44, "in_the_pure_crystal": 28}, "12 THz": {"by_their_mass_alone": 22}}}, "lowest_resonance": {"frequency_THz": 5.6}, "the_guest's_neighbours": [{"to": "4 Si", "distance_Å": 2.32, "stretching_constant_eV_per_Å2": 1.3}], "C's_neighbours_in_the_pure_crystal": [{"to": "4 Si", "distance_Å": 1.89, "stretching_constant_eV_per_Å2": 10.0}], "principal_stiffnesses_against_moving_that_atom_alone_eV_per_Å2": {"Cl": [9.5, 9.5, 9.5], "C in the pure crystal": [25.4, 25.4, 25.4]}}, "HSE06": {"mean_conductivity_at_300_K_without_free_carriers_W_per_m_K": {"pure": 517, "1e17 per cm³": 515, "1e18 per cm³": 497, "1e19 per cm³": 401, "1e20 per cm³": 223, "1e21 per cm³": 91.2}, "defects_per_cm3_that_lower_it_by": {"a tenth": 3.1e+18, "half": 6.2e+19}, "with_1e20_defects_per_cm3": {"fall_at_300_K_percent": 57, "added_thermal_resistivity_at_300_K_m_K_per_kW": 2.6, "conductivity_at_300_K_with_part_of_the_scattering_W_per_m_K": {"the change of mass alone": 366, "the change of the bonds alone": 243}, "other_conductivities_W_per_m_K": {"at 200 K": {"pure": 986, "with_defects": 339}, "at 400 K": {"pure": 344, "with_defects": 171}, "at 600 K": {"pure": 207, "with_defects": 121}, "with boundaries that limit free paths to 20 nm, at 300 K": {"pure": 39.1, "with_defects": 29.5}, "with boundaries that limit free paths to 100 nm, at 300 K": {"pure": 121, "with_defects": 62.5}, "with boundaries that limit free paths to 1000 nm, at 300 K": {"pure": 305, "with_defects": 109}}, "below_which_half_of_the_heat_is_carried_by_relaxation_times_at_300_K": {"frequency_THz": {"pure": 5.8}, "free_path_nm": {"pure": 510}}, "mean_scattering_rates_of_phonons_at_300_K_per_ns": {"2 THz": {"by_their_mass_alone": 0.048, "in_the_pure_crystal": 1.9}, "3 THz": {"in_the_pure_crystal": 8.5}, "4 THz": {"by_their_mass_alone": 1.0, "in_the_pure_crystal": 7.4}, "6 THz": {"by_their_mass_alone": 8.7, "in_the_pure_crystal": 22}, "8 THz": {"by_their_mass_alone": 44, "in_the_pure_crystal": 28}, "12 THz": {"by_their_mass_alone": 22, "in_the_pure_crystal": 91}}}, "lowest_resonance": {"frequency_THz": 6.0}, "the_guest's_neighbours": [{"to": "4 Si", "distance_Å": 2.32, "stretching_constant_eV_per_Å2": 1.3}], "C's_neighbours_in_the_pure_crystal": [{"to": "4 Si", "distance_Å": 1.88, "stretching_constant_eV_per_Å2": 10.5}], "principal_stiffnesses_against_moving_that_atom_alone_eV_per_Å2": {"Cl": [9.7, 9.7, 9.7], "C in the pure crystal": [26.1, 26.1, 26.1]}}, "PBEsol": {"mean_conductivity_at_300_K_without_free_carriers_W_per_m_K": {"pure": 463, "1e17 per cm³": 461, "1e18 per cm³": 445, "1e19 per cm³": 363, "1e20 per cm³": 202, "1e21 per cm³": 84.9}, "defects_per_cm3_that_lower_it_by": {"a tenth": 3.2e+18, "half": 6.5e+19}, "with_1e20_defects_per_cm3": {"fall_at_300_K_percent": 56, "added_thermal_resistivity_at_300_K_m_K_per_kW": 2.8, "conductivity_at_300_K_with_part_of_the_scattering_W_per_m_K": {"the change of mass alone": 332, "the change of the bonds alone": 224}, "other_conductivities_W_per_m_K": {"at 200 K": {"pure": 892, "with_defects": 314}, "at 400 K": {"pure": 306, "with_defects": 154}, "at 600 K": {"pure": 182, "with_defects": 108}, "with boundaries that limit free paths to 20 nm, at 300 K": {"pure": 37.5, "with_defects": 28.3}, "with boundaries that limit free paths to 100 nm, at 300 K": {"pure": 113, "with_defects": 59.3}, "with boundaries that limit free paths to 1000 nm, at 300 K": {"pure": 279, "with_defects": 103}}, "below_which_half_of_the_heat_is_carried_by_relaxation_times_at_300_K": {"frequency_THz": {"pure": 5.5}, "free_path_nm": {"pure": 510}}, "mean_scattering_rates_of_phonons_at_300_K_per_ns": {"2 THz": {"by_their_mass_alone": 0.055, "in_the_pure_crystal": 2.6}, "3 THz": {"by_their_mass_alone": 0.32, "in_the_pure_crystal": 8.7}, "4 THz": {"by_their_mass_alone": 1.2, "in_the_pure_crystal": 7.2}, "6 THz": {"in_the_pure_crystal": 25}, "8 THz": {"by_their_mass_alone": 45, "in_the_pure_crystal": 32}, "12 THz": {"by_their_mass_alone": 20}}}, "lowest_resonance": {"frequency_THz": 5.7}, "the_guest's_neighbours": [{"to": "4 Si", "distance_Å": 2.33, "stretching_constant_eV_per_Å2": 1.6}], "C's_neighbours_in_the_pure_crystal": [{"to": "4 Si", "distance_Å": 1.89, "stretching_constant_eV_per_Å2": 10.1}], "principal_stiffnesses_against_moving_that_atom_alone_eV_per_Å2": {"Cl": [9.0, 9.0, 9.0], "C in the pure crystal": [24.3, 24.3, 24.3]}}}, "structure": {"host": {"cell_in_Å": {"r²SCAN": {"a": 4.354}, "HSE06": {"a": 4.344}, "PBEsol": {"a": 4.358}}, "sites_in_r²SCAN": [["Si", "4a", 0.0, 0.0, 0.0], ["C", "4c", 0.25, 0.25, 0.25]], "starting_structure": "a measured one from the Crystallography Open Database"}, "the_guest's_place_in_r²SCAN_as_fractions_of_the_cell": [0.25, 0.25, 0.25], "nearby_atoms_in_r²SCAN_in_Å_from_the_guest_with_x_along_a_and_y_in_the_plane_of_a_and_b": [["Cl", 0.0, 0.0, 0.0], ["Si", -1.34, -1.34, -1.34], ["Si", 1.34, 1.34, -1.34], ["Si", 1.34, -1.34, 1.34], ["Si", -1.34, 1.34, 1.34], ["C", 2.2, 2.2, 0.01], ["C", -2.2, -2.2, 0.01], ["C", -2.2, 0.01, -2.2], ["C", -0.01, 2.2, -2.2], ["C", 2.2, 0.01, 2.2], ["C", -0.01, -2.2, 2.2], ["C", 2.2, -2.2, -0.01], ["C", 0.01, -2.2, -2.2], ["C", 2.2, -0.01, -2.2], ["C", -2.2, 2.2, -0.01], ["C", -2.2, -0.01, 2.2], ["C", 0.01, 2.2, 2.2]]}, "notes": {"on all the methods": ["These values are for this defect alone, spread at random, with no clusters or precipitates. The higher concentrations may be far more than the crystal can dissolve.", "A charged defect comes with free carriers or with other defects that balance its charge, and their own scattering is left out, as is any heat that carriers conduct. For a shallow dopant, the free carriers can scatter more than the dopant does.", "The charge's pull on the ions is included only within the supercell. In 16 tests in r²SCAN, carrying it on to 11 Å by Coulomb's law typically raised the added resistivity by about 10% (from −4 to +21%), so it's probably a little low here, unless other charges screen that pull. The rates at the lowest frequencies typically rose by half, and at most nearly threefold, while some others fell. In 56 more tests it moved the lowest resonance by over 10% in about a tenth, and at most by a factor of two.", "Spin–orbit coupling is left out.", "In r²SCAN, the added resistivity at 1e20 per cm³ changes by 5% without the finest mesh of wavevectors, by relaxation times.", "In the small supercell, one k-point leaves a force of up to 0.16 eV/Å in r²SCAN on the structure that was relaxed with several. So the defect feels its periodic images strongly there, and the other methods' differences from r²SCAN are less sure.", "The pure crystal's own force constants and scattering rates were calculated once beforehand, in 93 core-hours, which the runs below leave out.", "VASP prints its BRMIX warning once in a charged cell's first, rough run, since that starts from neutral atoms' density. That one is harmless."], "on r²SCAN": ["Left free, it lost some of the symmetry of r²SCAN's structure in the small supercell, but gained only 3 meV by that. The single k-point lacks that symmetry too and is the likely cause, so it was relaxed again with the symmetry held, and that is the structure used."]}, "run_times": ["r²SCAN relaxation in VASP, 3 runs (64 to 216 atoms): 717 to 989 s each on 32 vCPUs (AMD EPYC, Intel Xeon).", "r²SCAN relaxation in VASP (64 atoms): 32 s on 16 vCPUs (AMD EPYC).", "r²SCAN force constants in VASP (64 atoms): 511 s on 16 vCPUs (Intel Xeon).", "the change in the force constants, and the supercell's stability, 4 runs: 2 s each on 4 vCPUs (AMD EPYC, Intel Xeon).", "r²SCAN force constants in VASP, 3 runs (216 atoms): 751 to 1,252 s each on 32 vCPUs (AMD EPYC, Intel Xeon).", "the T-matrix, and the Boltzmann equation in phono3py, 3 runs: 301 to 476 s each on 16 vCPUs (AMD EPYC, Intel Xeon).", "the scattering's phase shifts, for any resonances, 3 runs: 63 to 87 s each on 16 vCPUs (AMD EPYC).", "HSE06 relaxation in VASP (64 atoms): 138 s on 16 vCPUs (Intel Xeon).", "HSE06 force constants in VASP (64 atoms): 1,097 s on 16 vCPUs (AMD EPYC).", "PBEsol relaxation in VASP (64 atoms): 69 s on 16 vCPUs (AMD EPYC).", "PBEsol force constants in VASP (64 atoms): 142 s on 16 vCPUs (Intel Xeon)."]}